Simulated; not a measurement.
{"formula": "Ca2Rh2Ge", "space_group": "Fdd2", "property": "Bader charges", "method": {"name": "r²SCAN, with Bader's analysis of the density", "program": "our DFT code", "known_error": "In our tests on over 100 crystals, our DFT code's and VASP's mean charges of an element differed by 0.01 e in the median, and by about 0.3 e at most, in perchlorates, where our DFT code's match a calculation with all the electrons."}, "notes": ["A Bader charge is not an oxidation state: in a salt it's usually smaller, and in an alloy it also counts how the atoms share the space.", "Our own script averages the atoms' charges, and gives any maximum of the density on a bond between two like atoms of a non-metal or metalloid to those atoms.", "Electrons between the atoms, as in an electride, count as an atom's unless the density has a maximum there."], "values": {"mean_charges_e": {"Ca": 1.35, "Rh": -1.22, "Ge": -0.26}, "mean_basin_volumes_Å3": {"Ca": 14.4, "Rh": 26.9, "Ge": 21.7}}, "structure": {"cell": {"a": 10.18, "b": 14.597, "c": 5.619}, "sites": [["Ca", "16b", 0.0793, 0.2012, 0], ["Rh", "16b", 0.0905, 0.1293, 0.4965], ["Ge", "8a", 0, 0, 0.2808]], "relaxed_in": "r²SCAN", "starting_structure": "a calculated one, made by putting other elements into a structure from the Materials Project or the Crystallography Open Database and relaxing it with the learned potential PET-OMat"}, "ground_state": {"method": "r²SCAN", "program": "our DFT code", "energy_above_hull_meV_per_atom": 13, "magnetic_order": "none"}, "notes_on_the_results": {"notes": ["The remaining notes are on the crystal's structure and ground state.", "The crystal lies 13 meV per atom above another structure of this formula, one from OQMD in space group C2/c."]}, "run_times": {"this_property": ["Our DFT code, r²SCAN single point with Bader charges (10 atoms, 480 k-points): 54 s on 4 vCPUs (AMD EPYC)."]}}